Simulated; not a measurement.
{"formula": "MgF2", "space_group": "P4_2/mnm", "property": "effective masses", "method": {"name": "r²SCAN without spin–orbit coupling or phonons, as the bare bands' conductivity masses, averaged over each edge's carriers at 300 K", "program": "The DFT code and BoltzTraP2 26.3.1"}, "notes": ["A carrier's mass is the harmonic mean over directions.", "The distance to the next band is the least at one k-point, among the states within 0.1 eV of the edge.", "The remaining notes are on the crystal's structure and ground state.", "The gap of a halide in r²SCAN is typically 25 to 35% too narrow, by our tests."], "caution": "Some of these results are doubtful; see the notes after them.", "structure": {"cell": {"a": 4.622, "c": 3.047}, "sites": [["Mg", "2a", 0, 0, 0], ["F", "4f", 0.3029, 0.3029, 0]], "relaxed_in": "r²SCAN", "starting_structure": "a measured one from the Crystallography Open Database"}, "values": {"electron_mass_mₑ": 0.54, "electron_masses_by_direction_mₑ": {"in the ab plane": 0.55, "along c": 0.52}, "electron_density_of_states_mass_mₑ": 0.54, "effective_density_of_conduction_states_at_300_K_per_cm3": 9.9e+18, "conduction_bottom_at": "Γ", "distance_to_the_next_conduction_band_eV": 4.99, "hole_mass_mₑ": 3.3, "hole_masses_by_direction_mₑ": {"in the ab plane": 3.1, "along c": 3.7}, "hole_density_of_states_mass_mₑ": 3.1, "effective_density_of_valence_states_at_300_K_per_cm3": 1.4e+20, "valence_top_at": "Γ", "distance_to_the_next_valence_band_eV": 0.25}, "ground_state": {"method": "r²SCAN", "program": "dft", "energy_above_hull_meV_per_atom": 0, "magnetic_order": "none"}, "notes_on_the_results": {"on_the_method": {"known_error": "We have no test on bands as narrow as its holes', whose masses depend strongly on the functional, and whose real carriers often hop as small polarons, while in our tests the electrons' masses of 12 semiconductors were 8% off HSE06's."}}, "run_times": {"this_property": ["r²SCAN single point with band energies, 5 runs (6 atoms, 128 k-points): from 4 s (bands at 102 k-points) to 8 s (bands at 320 k-points) on 4 vCPUs, summing to 29 s.", "BoltzTraP2, band interpolation and Boltzmann transport (6 atoms, 4 bands, 221 irreducible k-points): 7 s on 4 vCPUs (AMD EPYC).", "Together these used 2.4 vCPU-minutes."]}}